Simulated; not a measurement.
{"formula": "SrAu6Bi2", "space_group": "Immm", "property": "orbital make-up of the electronic states", "method": {"name": "r²SCAN, with Löwdin's projections of the states", "program": "our DFT code", "known_error": "In our tests on 61 crystals, our DFT code and VASP agreed within 0.05 eV on a centre and 1 point on a share nine times in ten, but another choice of orbitals often changes a share by 10 to 60% of itself, and typically moves a centre by 0.1 eV, or by 0.3 for an early metal's d and 0.7 for a metal's p."}, "notes": ["Our DFT code projects the states on free atoms' orbitals, made orthogonal by Löwdin's method, and our own script averages over energy, so counts and shares are approximate.", "A shell's centre is the mean energy of the middle 80% of its filled states, over all its element's atoms, and its marks are the means around their 10% and 90% points. Its count includes its share of the bonds, so a formally empty shell has one too.", "Energies are from the Fermi level, and states are counted down to −12 eV, or −17 for Bi 6s and Bi 6p. A shell may have gaps between its marks, so its centre is a mean and needn't be a level. Weight in a distant band can pull a mark far out, and the centre too.", "Densities of states are of both spins, and are converged to about 5%, except beside narrow peaks and in dips. Those at the Fermi level are averaged over about 0.1 eV, so beside a steep edge they take in its tail.", "The rest of the states lies in shells that aren't named, such as most elements' outer s, or in no orbital, as between the atoms. Most metals' empty p shells aren't projected on, so their neighbours' counts and shares take in part of that weight.", "The empty d shell of Sr is projected on for the shares, and not for the counts.", "The d shell of Sr is wide enough to take in part of the neighbours' states, so its weight at the Fermi level can be too high.", "These states are calculated without spin–orbit coupling, which would split Au 5d and Bi 6p."], "structure": {"cell": {"a": 4.098, "b": 7.552, "c": 14.02}, "sites": [["Sr", "2a", 0, 0, 0], ["Au", "4h", 0, 0.1882, 0.5], ["Au", "8l", 0, 0.3126, 0.3202], ["Bi", "4j", 0.5, 0, 0.3578]], "relaxed_in": "r²SCAN", "starting_structure": "a calculated one from the Alexandria database"}, "values": {"filled_shells": {"Au 5d": {"electrons_per_atom": 9.8, "centre_eV": -4.27, "lower_mark_eV": -5.7, "upper_mark_eV": -2.8}, "Bi 6s": {"electrons_per_atom": 1.9, "centre_eV": -10.99, "lower_mark_eV": -12.1, "upper_mark_eV": -3.9}, "Bi 6p": {"electrons_per_atom": 3.4, "centre_eV": -3.32, "lower_mark_eV": -6.4, "upper_mark_eV": -0.4}}, "states_at_the_fermi_level_per_eV_per_atom": 0.37, "mean_states_per_eV_per_atom_in_ranges_from_the_fermi_level": {"−1.5 to 0 eV": 0.35, "−0.3 to 0 eV": 0.4, "0 to 0.3 eV": 0.32, "0 to 1.5 eV": 0.34}, "shares_at_the_fermi_level_percent": {"Bi 6p": 44, "Au 5d": 14, "Sr 4d": 10, "Bi 6s": 1, "the rest": 31}, "states_at_the_fermi_level_per_eV_per_atom_of_its_element": {"Sr 4d": 0.31, "Au 5d": 0.078, "Bi 6s": 0.019, "Bi 6p": 0.73}}, "ground_state": {"method": "r²SCAN", "program": "our DFT code", "energy_above_hull_meV_per_atom": 105, "magnetic_order": "none"}, "notes_on_the_results": {"notes": ["Within 1.5 eV of the Fermi level the density of states, per eV and atom and averaged over about 0.1 eV, is highest (0.44) at +0.85 eV. Within 1.5 eV of the Fermi level it is lowest (0.30) at −0.70 eV."]}, "run_times": {"this_property": ["Our DFT code, r²SCAN single point with density of states, 2 runs (9 atoms, 9×9×9 k-mesh, 17×17×17 k-mesh for the density of states): 86 to 91 s each on 16 vCPUs (Intel Xeon).", "Of these, the runs added for the analysis of the shells (methods run: r²SCAN) used 23 vCPU-minutes.", "Of these, the runs added for the analysis of the Fermi level (methods run: r²SCAN) used 24 vCPU-minutes.", "A calculation may also rest on runs that weren't added for it."]}}